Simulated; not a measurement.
{"material": "amorphous SiO₂/largely crystalline HfO₂ with an oxide layer of 75% Cs and 25% Pb", "family": "dipole layers between amorphous silica and largely crystalline hafnia", "design": {"dopant": "Cs", "codopant": "Pb", "share": 25}, "added_cations_1e14_per_cm2": {"Cs": 5.44, "Pb": 1.81}, "method": "Learned potentials made this structure. NEP89 quenched the two films, and PET-MAD relaxed them, and then, with every mass set to 25 u, melted the middle of the stack at 5000 K, held it at 3200 K for 4.5 ps, cooled it to 1400 K in 9 ps and then to 100 K, and relaxed it. r²SCAN at 500 eV (PAW, Γ point, dipole correction) then relaxed it for up to 12 steps, towards 0.12 eV/Å. Atoms tagged 0 stayed where the potentials put them, and those tagged 2 moved as one body. The undoped stacks' and crystalline oxides' values were calculated beforehand in the DFT code, with the same PAW files. A threshold shift is the vacuum step of a blank, which is the same stack with a layer of HfO₂, less this stack's.", "check_against_measurements": "This method missed its check: for six elements, differences between mean shifts were 0.32 V off, where 0.25 was allowed and predicting no change gives 0.44. That supports a large change's direction, and not its size. The other quantities are unchecked. No measured shift was compared for Cs. No measured shift was compared for Pb.", "limits": "There is no silicon channel, gate metal or fixed charge, and the layer was put at the interface by hand. The potentials have no explicit long-range electrostatics. PET-MAD's energies favour large dipoles more than r²SCAN's do, so it probably exaggerates differences between layers. The slab's free faces can set its gap. The melt's height is fixed by an assumed volume for each oxide, which the added thickness mostly repeats.", "note": "This is one small glass. Its step scatters from glass to glass by 0.6 to 1.2 V, depending on the layer, so only the mean of many is a prediction. A state's shares are as the DFT code divides it among the atoms, and another division would give other shares.", "zero_of_the_shifts": "The blank only adds HfO₂ to HfO₂, which should shift nothing, yet its vacuum step lies 0.26 ± 0.05 V from that of the stack with no layer, for an unknown cause. So the zero of these shifts is unsure by about that much, and those from the blank were mostly more negative than the measured ones.", "threshold_shift_of_all_cells_V": {"mean": -2.036, "standard_error": 0.105, "cells": 127, "mean_from_the_stack_with_no_layer": -1.767}, "r2SCAN": {"vacuum_step_hafnia_less_silica_eV": -0.075, "slab_gap_eV": 2.747, "highest_filled_state_shares": {"O": 0.94, "Si": 0.0, "Hf": 0.05, "Pb": 0.0, "Cs": 0.01}, "lowest_empty_state_shares": {"O": 0.31, "Si": 0.02, "Hf": 0.01, "Pb": 0.51, "Cs": 0.15}, "threshold_shift_V": -1.015, "largest_force_left_eV_per_angstrom": 0.082, "dopants": {"Cs": {"effective_coordination_number": 4.76, "oxygen_bond_angstrom": 3.037, "share_of_its_oxygens_on_Si": 0.56, "share_of_its_oxygens_on_Hf": 0.44}, "Pb": {"effective_coordination_number": 3.32, "oxygen_bond_angstrom": 2.283, "share_of_its_oxygens_on_Si": 1.0, "share_of_its_oxygens_on_Hf": 0.0}}, "Si_O_Si_bridges": 45, "oxygens_on_one_Si": 6, "O_O_bonds": 0}, "structure_from_the_learned_potentials": {"cell_angstrom": [10.5, 10.5, 30.0], "elements": "O O O Si O O Si Si O O O O O O Si O O Si Si O O O Si O O Si Si Si Si O O O Si Si O O O O O O O O O Si O Si O O O O O O Si Si Si O Si O Si O Si O O Si O Si Si O O O O O O O Hf Hf O O O Hf O O O Hf O Hf Hf O O O O Hf O Hf O O Hf O Hf O Hf O O Hf O Hf O O O O O O Hf O O O O Hf Hf Hf O O O O O Hf O Hf O O O Hf Hf Hf O O Hf O Hf O O O O O Pb Pb Cs O Cs Cs O O O Cs Cs O Cs", "tags": "0101010001001100011110011111000000101000011100110011001110000000111100112121111221111222211111112111122221221222211122112221111212112112212211211111111111111", "positions_angstrom": [[1.491, 1.993, 8.638], [2.331, 4.178, 10.146], [9.067, 2.102, 5.132], [6.196, 9.288, 10.667], [9.126, 8.83, 7.29], [2.895, 3.656, 12.781], [10.117, 4.784, 8.014], [3.852, 3.66, 6.301], [1.049, 8.034, 7.356], [4.926, 8.594, 9.944], [8.272, 7.332, 5.289], [5.706, 0.946, 7.859], [7.44, 1.992, 9.772], [0.328, 10.114, 8.814], [5.2, 6.271, 6.916], [8.322, 10.027, 5.094], [3.523, 3.583, 7.861], [0.777, 0.92, 9.615], [2.19, 4.585, 11.723], [0.546, 4.624, 12.017], [9.186, 9.07, 11.522], [2.605, 4.09, 5.389], [10.39, 8.672, 8.292], [1.611, 0.403, 10.901], [8.932, 6.216, 11.426], [8.635, 2.053, 10.886], [9.244, 10.15, 12.734], [9.7, 4.791, 11.149], [1.323, 4.971, 5.763], [8.034, 4.657, 5.486], [4.728, 7.453, 5.91], [4.507, 6.543, 8.363], [7.152, 0.854, 8.61], [3.943, 8.838, 6.206], [2.526, 7.654, 9.888], [4.949, 4.838, 6.211], [10.053, 4.724, 9.591], [9.481, 3.463, 7.31], [6.614, 1.457, 5.413], [8.233, 0.871, 7.391], [0.058, 4.29, 5.024], [7.13, 9.964, 9.488], [0.34, 10.309, 13.117], [3.854, 7.912, 9.002], [1.112, 4.947, 7.391], [1.286, 8.006, 5.744], [9.997, 1.752, 10.129], [3.839, 2.072, 10.069], [4.82, 10.1, 5.779], [6.773, 6.34, 7.177], [8.642, 3.589, 11.476], [9.933, 7.685, 9.472], [9.26, 3.594, 5.693], [5.319, 1.043, 6.269], [2.819, 2.918, 9.177], [2.818, 6.119, 11.959], [1.854, 10.353, 12.418], [9.29, 6.03, 7.374], [9.034, 8.709, 5.665], [0.013, 8.662, 5.016], [8.076, 6.075, 6.293], [2.578, 8.879, 5.355], [1.52, 6.485, 5.266], [8.101, 0.973, 5.768], [5.739, 10.385, 11.781], [2.184, 7.531, 11.471], [9.697, 7.631, 11.052], [0.615, 7.398, 11.768], [3.565, 8.89, 7.785], [4.25, 2.17, 5.873], [2.585, 8.866, 12.297], [8.607, 1.063, 12.166], [6.916, 5.384, 24.278], [7.634, 4.024, 21.182], [4.204, 5.622, 24.378], [4.877, 9.044, 20.64], [5.128, 3.434, 20.882], [3.827, 10.123, 19.313], [10.216, 3.77, 20.056], [4.32, 1.719, 24.417], [8.228, 0.27, 24.42], [0.52, 1.529, 19.091], [5.659, 2.052, 18.639], [9.439, 4.216, 17.774], [10.383, 5.945, 18.743], [6.985, 7.312, 23.592], [1.421, 3.578, 22.809], [5.282, 7.334, 24.811], [0.001, 3.502, 24.397], [2.835, 0.768, 13.267], [2.652, 1.025, 21.125], [1.597, 3.42, 19.116], [5.739, 0.36, 21.103], [1.813, 0.071, 19.547], [8.313, 1.316, 22.021], [0.557, 10.064, 21.053], [9.578, 9.092, 24.213], [2.63, 5.344, 18.917], [6.546, 6.947, 18.856], [7.916, 5.2, 18.866], [9.399, 1.781, 20.287], [8.044, 8.07, 24.984], [8.331, 6.194, 22.447], [9.194, 5.121, 23.972], [5.711, 1.968, 22.984], [3.973, 5.249, 20.546], [2.734, 2.128, 23.336], [4.914, 5.409, 22.563], [8.84, 10.462, 19.616], [2.349, 5.034, 23.815], [2.998, 0.011, 24.577], [8.503, 9.025, 22.503], [6.406, 3.89, 22.83], [8.826, 4.41, 16.026], [3.358, 9.317, 22.255], [2.483, 6.567, 21.302], [10.277, 6.781, 24.458], [4.193, 8.948, 24.047], [1.428, 6.908, 19.545], [4.416, 1.59, 20.157], [4.651, 3.669, 24.892], [5.512, 0.029, 24.538], [8.039, 3.309, 23.876], [2.415, 3.86, 21.038], [8.31, 7.368, 19.945], [9.19, 5.595, 20.62], [5.353, 5.086, 18.873], [9.405, 1.813, 23.754], [6.469, 7.281, 17.002], [0.226, 0.364, 24.365], [1.439, 8.706, 18.768], [6.63, 3.622, 19.374], [6.848, 0.129, 22.912], [9.346, 8.93, 20.692], [0.072, 7.239, 21.055], [2.897, 7.362, 24.273], [1.707, 0.232, 22.844], [4.878, 7.053, 20.272], [1.313, 6.839, 23.066], [5.818, 8.783, 22.644], [0.256, 1.95, 22.189], [0.021, 5.085, 22.376], [0.855, 8.808, 23.18], [8.363, 2.614, 18.675], [4.437, 2.002, 12.191], [6.197, 9.025, 13.512], [5.96, 5.244, 10.651], [6.343, 8.883, 19.356], [0.205, 2.8, 14.507], [3.878, 1.454, 16.153], [2.964, 2.038, 18.727], [0.83, 3.676, 17.311], [8.328, 9.688, 13.959], [7.32, 10.489, 17.275], [4.1, 5.882, 16.217], [6.776, 8.077, 11.592], [9.002, 7.148, 15.544]]}, "structure_after_r2SCAN": {"cell_angstrom": [10.5, 10.5, 30.0], "elements": "O O O Si O O Si Si O O O O O O Si O O Si Si O O O Si O O Si Si Si Si O O O Si Si O O O O O O O O O Si O Si O O O O O O Si Si Si O Si O Si O Si O O Si O Si Si O O O O O O O Hf Hf O O O Hf O O O Hf O Hf Hf O O O O Hf O Hf O O Hf O Hf O Hf O O Hf O Hf O O O O O O Hf O O O O Hf Hf Hf O O O O O Hf O Hf O O O Hf Hf Hf O O Hf O Hf O O O O O Pb Pb Cs O Cs Cs O O O Cs Cs O Cs", "tags": "0101010001001100011110011111000000101000011100110011001110000000111100112121111221111222211111112111122221221222211122112221111212112112212211211111111111111", "positions_angstrom": [[1.491, 1.993, 8.638], [2.356, 4.172, 10.112], [9.067, 2.102, 5.132], [6.23, 9.256, 10.66], [9.126, 8.83, 7.29], [2.996, 3.653, 12.708], [10.117, 4.784, 8.014], [3.852, 3.66, 6.301], [1.049, 8.034, 7.356], [4.915, 8.604, 9.963], [8.272, 7.332, 5.289], [5.706, 0.946, 7.859], [7.468, 1.979, 9.774], [0.314, 10.125, 8.784], [5.2, 6.271, 6.916], [8.322, 10.027, 5.094], [3.523, 3.583, 7.861], [0.79, 0.907, 9.607], [2.238, 4.578, 11.687], [0.6, 4.608, 11.988], [9.222, 9.088, 11.47], [2.605, 4.09, 5.389], [10.39, 8.672, 8.292], [1.663, 0.348, 10.846], [8.968, 6.201, 11.428], [8.658, 2.04, 10.902], [9.289, 10.138, 12.708], [9.731, 4.777, 11.157], [1.323, 4.971, 5.763], [8.034, 4.657, 5.486], [4.728, 7.453, 5.91], [4.507, 6.543, 8.363], [7.152, 0.854, 8.61], [3.943, 8.838, 6.206], [2.516, 7.664, 9.866], [4.949, 4.838, 6.211], [10.053, 4.714, 9.586], [9.481, 3.463, 7.31], [6.614, 1.457, 5.413], [8.233, 0.871, 7.391], [0.058, 4.29, 5.024], [7.124, 9.954, 9.461], [0.39, 10.297, 13.07], [3.86, 7.917, 9.008], [1.112, 4.947, 7.391], [1.286, 8.006, 5.744], [10.035, 1.738, 10.169], [3.859, 2.037, 10.026], [4.82, 10.1, 5.779], [6.773, 6.34, 7.177], [8.671, 3.579, 11.478], [9.944, 7.67, 9.458], [9.26, 3.594, 5.693], [5.319, 1.043, 6.269], [2.829, 2.899, 9.169], [2.848, 6.115, 11.911], [1.903, 10.33, 12.373], [9.29, 6.03, 7.374], [9.034, 8.709, 5.665], [0.013, 8.662, 5.016], [8.076, 6.075, 6.293], [2.578, 8.879, 5.355], [1.52, 6.485, 5.266], [8.101, 0.973, 5.768], [5.817, 10.298, 11.83], [2.198, 7.524, 11.453], [9.706, 7.624, 11.042], [0.631, 7.401, 11.75], [3.565, 8.89, 7.785], [4.25, 2.17, 5.873], [2.622, 8.838, 12.297], [8.62, 1.05, 12.181], [7.129, 5.376, 23.925], [7.875, 3.991, 20.823], [4.417, 5.613, 24.025], [5.092, 9.046, 20.287], [5.356, 3.434, 20.543], [4.003, 10.105, 18.975], [10.438, 3.826, 19.682], [4.534, 1.71, 24.065], [8.441, 0.261, 24.067], [0.718, 1.547, 18.782], [5.859, 2.058, 18.296], [9.646, 4.264, 17.425], [10.574, 6.007, 18.332], [7.198, 7.303, 23.239], [1.635, 3.569, 22.456], [5.495, 7.326, 24.458], [0.215, 3.493, 24.044], [2.886, 0.763, 13.195], [2.856, 1.036, 20.773], [1.812, 3.409, 18.771], [5.94, 0.358, 20.745], [2.002, 0.075, 19.224], [8.518, 1.308, 21.676], [0.785, 10.036, 20.711], [9.791, 9.083, 23.86], [2.83, 5.348, 18.565], [6.726, 6.963, 18.469], [8.11, 5.22, 18.523], [9.592, 1.824, 19.959], [8.257, 8.061, 24.632], [8.544, 6.186, 22.094], [9.407, 5.113, 23.619], [5.924, 1.96, 22.632], [4.186, 5.264, 20.204], [2.948, 2.119, 22.983], [5.127, 5.4, 22.21], [9.07, 10.485, 19.293], [2.563, 5.025, 23.462], [3.212, 0.002, 24.224], [8.716, 9.016, 22.15], [6.619, 3.881, 22.477], [9.068, 4.508, 15.672], [3.568, 9.323, 21.902], [2.688, 6.563, 20.936], [10.49, 6.773, 24.105], [4.406, 8.94, 23.694], [1.627, 6.914, 19.175], [4.619, 1.61, 19.828], [4.864, 3.66, 24.539], [5.725, 0.02, 24.185], [8.252, 3.3, 23.523], [2.651, 3.841, 20.678], [8.497, 7.403, 19.578], [9.382, 5.608, 20.274], [5.554, 5.086, 18.53], [9.618, 1.805, 23.402], [6.633, 7.239, 16.599], [0.439, 0.355, 24.012], [1.621, 8.71, 18.372], [6.841, 3.63, 19.032], [7.061, 0.12, 22.559], [9.561, 8.929, 20.349], [0.274, 7.232, 20.683], [3.11, 7.353, 23.92], [1.92, 0.223, 22.491], [5.12, 7.052, 19.95], [1.527, 6.83, 22.713], [6.032, 8.774, 22.292], [0.455, 1.959, 21.82], [0.233, 5.078, 22.019], [1.069, 8.799, 22.828], [8.576, 2.637, 18.325], [4.502, 1.952, 12.136], [6.344, 8.81, 13.504], [5.995, 5.276, 10.712], [6.497, 8.907, 18.917], [0.476, 2.749, 14.366], [4.028, 0.453, 16.146], [3.166, 2.007, 18.36], [1.033, 3.7, 16.98], [8.411, 9.614, 13.93], [7.629, 10.621, 16.984], [4.401, 5.281, 15.924], [6.857, 7.994, 11.472], [9.499, 7.363, 15.688]]}, "run_times": ["melt and quench of 2 cells with the learned potential PET-MAD, 64 runs (157 atoms): 2,016 to 4,639 s each on 4 vCPUs (AMD EPYC, Intel Xeon).", "r²SCAN relaxation, 127 runs (157 atoms): 111 to 1,214 s each on 16 vCPUs (AMD EPYC, Intel Xeon).", "HSE06 single point, 4 runs (157 atoms): 427 to 659 s each on 16 vCPUs (AMD EPYC)."]}